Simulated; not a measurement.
{"formula": "WSe2", "space_group": "R3m", "property": "spontaneous polarisation and its reversal", "method": {"name": "r²SCAN+rVV10, with a search for a non-polar structure from which the Berry phase could be followed, at 0 K", "program": "The DFT code, with our own scripts for that search", "known_error": "In our tests on eight crystals a second program repeated the reference's energy within about 4 meV per atom, but those references all had sound paths to their crystals, and lay less than 200 meV per atom above them."}, "notes": ["The reference was relaxed with its symmetry held, and is given with its own axes, origin and order of sites.", "The values leave out spin–orbit coupling.", "The remaining notes are on the crystal's structure and ground state.", "The gap in r²SCAN+rVV10 is typically 20 to 30% too narrow, by our tests.", "With spin–orbit coupling a gap in r²SCAN+rVV10 is usually too narrow, so it needn't be nearer the real one than the gap without."], "caution": "Some of these results are doubtful; see the notes after them.", "values": {"spontaneous_polarisation_μC_per_cm2": null, "switching_barrier_upper_bound_meV_per_atom": null, "polar_well_depth_upper_bound_meV_per_atom": null, "ideal_switching_field_upper_bound_MV_per_cm": null, "reference_energy_above_the_crystal_meV_per_atom": 272, "reference_structure": {"space_group": "R-3m", "cell": {"a": 3.289, "c": 19.503}, "sites": [["W", "3a", 0, 0, 0], ["Se", "6c", 0, 0, 0.2464]]}}, "structure": {"cell": {"a": 3.302, "c": 19.741}, "sites": [["W", "3a", 0, 0, 0], ["Se", "3a", 0, 0, 0.2491], ["Se", "3a", 0, 0, 0.4177]], "relaxed_in": "r²SCAN+rVV10", "starting_structure": "a calculated one from the Alexandria database"}, "ground_state": {"method": "r²SCAN+rVV10", "program": "dft", "energy_above_hull_meV_per_atom": 0, "magnetic_order": "none"}, "notes_on_the_results": {"notes": ["No polarisation or barrier is given. The reference is a non-polar structure halfway to the reversed crystal, but it has no gap, or one under 0.15 eV, in r²SCAN+rVV10 (whose gaps are usually too narrow). Each atom is taken straight to a nearby place of its kind in the reversed copy, so routes on which a group turns far, and most on which layers slide, aren't tried.", "With no path to it, a reference this high says little of how firmly the crystal is polar, and no depth is given for the polar well."]}, "run_times": {"this_property": ["r²SCAN+rVV10 relaxation (3 atoms, 144 k-points, 15 steps): 11 s on 4 vCPUs (AMD EPYC).", "r²SCAN+rVV10 relaxation, 2 runs (3 atoms): 9 s (605 k-points, 7 steps) and 22 s (3,600 k-points, 6 steps) on 16 vCPUs (AMD EPYC).", "Together these used 9.0 vCPU-minutes."]}}